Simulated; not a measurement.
{"formula": "Ba4Zn3Al", "space_group": "Pmm2", "property": "surface energy and work function", "of": {"face": "(0 0 1)", "terminations": ["Ba, with Al at 1.25 Å beneath it as cut", "Ba, with Zn at 1.23 Å beneath it as cut"]}, "method": {"name": "r²SCAN on a slab", "program": "dft", "known_error": "In our r²SCAN tests, work functions were 0.2 eV too low on average and up to 0.7 (37 faces of 16 crystals), and five elements' mean surface energies within 21% of measurement; compounds' are untested."}, "notes": ["Those differ slightly, which adds to the error of any difference between the runs, and can by itself fail a check.", "The surface stress is rough: in our test on one face of a metal, it went from 0.8 to 1.9 N/m with the mesh and the thickness.", "The cut breaks 15.8 Ba–Ba (4.24 Å), 3.9 Ba–Al (3.54 Å) and 3.9 Ba–Zn (3.51 Å) bonds per nm², for the two new faces together.", "The slab's two sides differ, so its energy and stress are their means, and any pair of numbers is in the order of the terminations.", "The slab is bare and stoichiometric. A learned potential (PET-OMat) chose its cut and starting positions, from which r²SCAN relaxed it, with its middle held. A reconstruction may have been missed, and no other thickness was tried."], "caution": "Some of these results are doubtful; see the notes after them.", "structure": {"cell": {"a": 4.672, "b": 5.423, "c": 11.156}, "sites": [["Ba", "1a", 0, 0, 0], ["Ba", "1b", 0, 0.5, 0.4967], ["Ba", "1c", 0.5, 0, 0.3064], ["Ba", "1d", 0.5, 0.5, 0.7954], ["Zn", "1a", 0, 0, 0.6854], ["Zn", "1b", 0, 0.5, 0.1924], ["Zn", "1c", 0.5, 0, 0.6108], ["Al", "1d", 0.5, 0.5, 0.1124]], "relaxed_in": "r²SCAN", "starting_structure": "a calculated one from the Alexandria database", "slab": {"atoms": 8, "thickness_A": 11.2, "surface_cell": {"a": 4.67, "b": 5.42, "gamma": 90.0}}}, "values": {"mean_surface_energy_J_per_m2": 0.36, "work_function_eV": [1.76, 1.91], "mean_tensile_surface_stress_averaged_over_directions_N_per_m": 0.7, "outer_atoms_move_out_from_slab_middle_A": [{"Ba": -0.05}, {"Ba": 0.02}]}, "ground_state": {"method": "r²SCAN", "program": "dft", "energy_above_hull_meV_per_atom": 11, "magnetic_order": "none"}, "notes_on_the_results": {"notes": ["The atoms of so soft a crystal can stay where the learned potential left them, with forces under the limit, so the outer atoms' moves are unsure.", "Another cut of this face gives 0.36 J/m², as the mean of its two sides."]}, "run_times": {"this_property": ["The learned potential PET-OMat, first guess at the structure, which DFT may not use (8 atoms): 10 s on 4 vCPUs (AMD EPYC).", "The learned potential PET-OMat, screening and relaxations of candidate slabs, 3 runs (at most 112 atoms): from 25 s (1 face) to 2.3 min (12 faces) on 16 vCPUs, summing to 3.9 min.", "r²SCAN relaxation in a fixed cell, 2 runs (8 atoms, 56 k-points, cell with vacuum, 4 steps): 2.3 to 2.4 min each on 4 vCPUs (AMD EPYC).", "r²SCAN single point, 2 runs (8 atoms, 120 k-points, cell with vacuum): 75 to 86 s each on 4 vCPUs (Intel Xeon).", "r²SCAN single point (8 atoms, 720 k-points): 22 s on 16 vCPUs (AMD EPYC).", "r²SCAN single point (8 atoms, 840 k-points): 1.9 min on 4 vCPUs (Intel Xeon 6975P-C).", "r²SCAN relaxation in a fixed cell, 3 runs (24 atoms, cell with vacuum): from 22 s (24 k-points, 4 steps) to 1.9 min (32 k-points, 6 steps) on 16 vCPUs, summing to 3.4 min.", "r²SCAN single point, 4 runs: from 20 s (8 atoms, 720 k-points) to 80 s (24 atoms, 60 k-points, cell with vacuum) on 16 vCPUs, summing to 2.6 min.", "Together these used 3.4 vCPU-hours.", "These runs were for 5 cuts of its faces together."]}}